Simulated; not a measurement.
{"formula": "Sc3PtN", "space_group": "Pnma", "property": "plasma frequency and Fermi velocity", "method": {"name": "r²SCAN", "program": "The DFT code and BoltzTraP2 26.3.1", "known_error": "In our tests on 28 metals, its plasma frequencies missed the measured ones by 13% in the median and were mostly too high, most of all in the magnets Fe and FeSn, at 1.7 and 2.6 times the measured."}, "notes": ["BoltzTraP2 interpolated the bands from 768 irreducible k-points. The sums over the Fermi surface are at 300 K, without spin–orbit coupling. The plasma frequency is Drude's, unscreened. All electrons are taken to have one mean free path λ, which isn't calculated. Correlations that make electrons heavier are left out."], "values": {"plasma_frequency_eV": 2.06, "rms_fermi_velocity_1e5_m_per_s": 1.74, "resistivity_times_mean_free_path_1e-16_ohm_m2": 22.8, "lowest_plasma_frequency_eV": 1.85, "highest_plasma_frequency_eV": 2.25, "resistivity_times_mean_free_path_along_best_axis_1e-16_ohm_m2": 19.0, "resistivity_times_mean_free_path_along_worst_axis_1e-16_ohm_m2": 28.6}, "structure": {"cell": {"a": 6.138, "b": 8.748, "c": 6.119}, "sites": [["Sc", "4c", 0.0153, 0.25, 0.0609], ["Sc", "8d", 0.2039, 0.0304, 0.7027], ["Pt", "4c", 0.4724, 0.25, 1.0001], ["N", "4a", 0, 0, 0]], "relaxed_in": "r²SCAN", "starting_structure": "a calculated one from the Alexandria database"}, "ground_state": {"method": "r²SCAN", "program": "dft", "energy_above_hull_meV_per_atom": 19, "magnetic_order": "none"}, "notes_on_the_results": {"notes": ["The plasma frequency is 2.25 eV along a, 2.06 along c and 1.85 along b, with a root mean square of 2.06. On their own k-mesh, these sums have 0.88 states per eV and atom at the Fermi level.", "The resistivity times λ is 19.0 × 10⁻¹⁶ Ω m² along a, 22.7 along c and 28.6 along b, with a harmonic mean of 22.8."]}, "run_times": {"this_property": ["r²SCAN single point with band energies, 7 runs (20 atoms, 150 k-points): from 15 s (bands at 50 k-points) to 60 s (bands at 768 k-points) on 16 vCPUs (AMD EPYC), summing to 4.0 min.", "BoltzTraP2, band interpolation and Boltzmann transport, 4 runs (20 atoms, 9 bands): from 3 s (50 irreducible k-points) to 4 s (768 irreducible k-points) on 4 vCPUs (AMD EPYC), summing to 13 s.", "Together these used 65 vCPU-minutes."]}}